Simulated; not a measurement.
{"formula": "ErMoO4Br", "space_group": "P-1", "property": "Bader charges", "method": {"name": "r²SCAN, with Bader's analysis of the density", "program": "our DFT code", "known_error": "In our tests on ten compounds of lanthanides with 4f in the core, our DFT code's charge on the lanthanide was 0.03 to 0.08 e higher than VASP's, and no other element's differed by more."}, "notes": ["Sites are numbered by element in the order of the structure's list, and are given only where an element's atoms differ by 0.05 e or more.", "A Bader charge is not an oxidation state: in a salt it's usually smaller, and in an alloy it also counts how the atoms share the space.", "Our own script averages the atoms' charges, and gives any maximum of the density on a bond between two like atoms of a non-metal or metalloid to those atoms.", "The remaining notes are on the crystal's structure and ground state.", "Er is calculated as trivalent, with its 4f electrons held in the core, so their moment and levels are left out. Its PAW file is pslibrary's, regenerated with an added f projector that was set by agreement with VASP.", "The gap in r²SCAN is usually too narrow, but the 4f levels that are left out, above all Pr's and Tb's, can really lie inside a wide gap, and make the real one narrower still."], "caution": "The crystal's structure or ground state is in some doubt; see the notes after the results.", "structure": {"cell": {"a": 6.906, "b": 7.174, "c": 10.743, "alpha": 102.63, "beta": 107.96, "gamma": 95.22}, "sites": [["Er", "2i", 0.1217, 0.3353, 0.2341], ["Er", "2i", 0.1668, 0.0998, 0.7314], ["Mo", "2i", 0.2251, 0.817, 0.1335], ["Mo", "2i", 0.2713, 0.5849, 0.6264], ["O", "2i", 0.0898, 0.0095, 0.1841], ["O", "2i", 0.1483, 0.6289, 0.1988], ["O", "2i", 0.1562, 0.7781, 0.703], ["O", "2i", 0.1544, 0.7364, 0.9576], ["O", "2i", 0.1668, 0.5033, 0.4483], ["O", "2i", 0.2288, 0.393, 0.697], ["O", "2i", 0.463, 0.3458, 0.3318], ["O", "2i", 0.5071, 0.1088, 0.796], ["Br", "2i", 0.2363, -0.0072, 0.478], ["Br", "2i", 0.314, 0.2801, 0.0169]], "relaxed_in": "r²SCAN", "starting_structure": "a calculated one from the Materials Project"}, "values": {"mean_charges_e": {"Er": 2.25, "Mo": 2.78, "O": -1.08, "Br": -0.7}, "charges_of_unlike_sites_e": {"Er1": 2.29, "Er2": 2.21, "O1": -1.18, "O2": -1.08, "O3": -1.17, "O4": -1.03, "O5": -1.07, "O6": -1.05, "O7": -1.03, "O8": -1.04}, "mean_basin_volumes_Å3": {"Er": 13.2, "Mo": 10.6, "O": 15.7, "Br": 34.9}}, "ground_state": {"method": "r²SCAN", "program": "our DFT code", "energy_above_hull_meV_per_atom": 0, "magnetic_order_without_4f_moments": "none"}, "notes_on_the_results": {"notes": ["The remaining notes are on the crystal's structure and ground state.", "Learned potentials relaxed some other structures of this formula and put them higher, and DFT didn't calculate them, so one may still be lower."]}, "run_times": {"this_property": ["Our DFT code, r²SCAN single point with Bader charges (28 atoms, 84 k-points): 29 s on 16 vCPUs (AMD EPYC)."]}}